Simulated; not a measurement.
{"film": "amorphous In–Ga oxide (In:Ga = 1:5)", "defect": "one added Cl", "series": "Added Cl atoms in amorphous In–Ga oxide (In:Ga = 1:5), from site to site", "method": "Plane-wave PAW DFT in our DFT code, at the one k-point (¼, ¼, ¼) and at the film's own fixed lattice. r²SCAN found the structures, with the middle of a smooth cutoff at 330 eV in the searches and then at 540 eV. HSE06, DD-PBE0 and HISS are single points at those structures, at 510 eV. DD-PBE0 has 1/ε∞ = 0.298 of exact exchange, by the film's calculated ε∞, and HISS is a double range-separated hybrid. An even number of electrons was relaxed without spin, and then tested for a lower magnetic state in r²SCAN, but not in the hybrids. \"HSE06, relaxed\" is no single point, but has each structure converged again in HSE06. At each charge DFT relaxed starting structures about the site. Where a first round of those gave a form of the wanted sort, with an even number of electrons, a learned potential proposed more. The lowest form of that sort was taken, which needn't be the lowest in the cell. Where hops were searched, it then settled, step by step, into any lower minimum that it reaches with its charge kept, either over less than 0.2 eV or, if that minimum is no hop away, by a way no higher than its lowest hop. The film wasn't annealed about it. Only the ion Cl⁻ was searched, between the film's atoms or in the place of an O that it pushes out. The first starts lay within about 3.5 Å of the chosen O, and were followed wherever they relaxed to. A formation energy has the Fermi level at the same method's conduction edge, counts Cl from ½Cl₂ at rest, and has Kumagai and Oba's correction for a charge's images. The edges are from a 2×2×2 mesh through Γ. Electrons that spread over more than a quarter of the atoms are the band's, and give no value. Atoms' charges and spins, lengths and harmonic wavenumbers are r²SCAN's, the last with all but the defect's own atoms held. A free energy adds the ideal gases, those atoms' modes and an O₂'s spin states, less the chosen O's three modes for each O of the film that those atoms include or replace, and no other change in the film's vibrations or edges. To see whether the glass itself had relaxed, each of r²SCAN's forms was undone and relaxed, which can miss a gain. A form one hop away wasn't, and may include one. It's the end of a hop that was recorded, and others may end lower. In, Ga and Zn count as bonded to O, F or N within 2.65, 2.35 and 2.5 Å, and to Cl within 0.35 more. Two anions are bonded within 2.1 Å, or 2.3 with Cl. A metal's count of O leaves out an added O₂. Its bond to O is broken or made if it passes that length by 0.15 Å on both sides. Coordinates are in Å from the middle of the defect's anions, or from the O that has most of a lone hole, as are a form's distances to the chosen site and to other forms. The film's change leaves out any atom that is added or taken out, with its bonds.", "film's_making": "The film is modelled by 8 cubic, periodic and stoichiometric cells of 180 atoms, with no surface and no hydrogen of their own. A learned potential cooled each from a melt, at 10 K/ps from 1,900 to 700 K, at no pressure. r²SCAN relaxed the cells to zero pressure, though a cube keeps a shear stress of about 1 GPa, and aged them: it put a vacancy (neutral, and +2) or a proton at each O, or a hydride beside each metal atom, relaxed, undid that and relaxed again, and kept any form that was over 0.04 eV lower with no O–O or metal–metal bond. A wider search can still find lower ones. A sputtered or ALD film isn't made so, and its structure may differ.", "known_errors": "At 30 sites of ten such defects in three compositions, r²SCAN's search was repeated with up to twice the starts and other random shakes. Of their 55 forms, 51 kept their energy within 0.05 eV. The other four differed by 0.3 to 0.5 eV (20 to 35% of r²SCAN's mean gap), two each way, so a search can miss a lower form. In cells four times as large, relaxed again in r²SCAN at the lower cutoff and with no new search, 55 formation energies moved by 0.13 eV, and 39 levels by 0.12 (root mean squares; both about 9% of that gap). Those of charged added O, of two holes and of two trapped electrons moved by up to 0.5. At the same structures, 16 r²SCAN levels differed in VASP by 0.04 eV, and 47 formation energies by 0.08 (root mean squares; 3 and 6% of that gap).", "lab_check": "No energy or level of this defect in an amorphous film was compared with a measurement, so those and their trends with composition are unchecked. In crystals, the enthalpies of making ZnCl₂, GaCl₃ and InCl₃ from their metals' oxides and Cl₂, with O₂ given off, were compared with measured ones, at 298 K and with r²SCAN's harmonic modes. HSE06's were 0.06 eV off for each Cl (a root mean square; 25% of these small enthalpies), within our bar of 0.2 eV, r²SCAN's 28%, DD-PBE0's 24% and HISS's 9%. HSE06's changes between metals were off by 12% of the measured changes, within our bar of 50%. None has dispersion, which would lower these open crystals, so errors may cancel there. HSE06's gap of amorphous InGaZnO₄ is 21% under measured ones, and DD-PBE0's and HISS's are 8 to 9% over.", "cell": {"atoms": "In12 Ga60 O108", "side_Å": 13.06, "film's_density_g/cm³": 5.5}, "site": "cell 4, site 140, an O that was chosen at random, apart from its cell's others", "cell's_gap_eV": {"r²SCAN": 2.01, "HSE06": 3.14, "DD-PBE0": 4.34, "HISS": 4.18, "HSE06, relaxed": 3.17}, "calculated_static_permittivity_in_the_correction": 11.8, "charges": [{"charge": "−1", "starting_structures": "45", "it_is": "a chloride ion", "its_anions": [{"atom": "Cl", "its_metals_(and_how_many_O_each_has)": "Ga at 2.51 Å (5 O)", "Bader_charge_e": -0.72}], "from_the_chosen_site_Å": 4.63, "film's_change": {"furthest_move": "O by 1.04 Å", "move_over_0.5_Å": "6 O and 2 Ga", "bonds_broken": "3 Ga–O", "bonds_made": "2 Ga–O"}, "atoms_within_3.5_Å_xyz": "Cl 0.00 0.00 0.00; Ga 2.46 0.35 0.38; O 1.95 -0.86 2.01; O 2.58 -1.34 -0.56; In 1.28 -2.65 0.60; Ga 0.52 -0.21 3.00; O -0.98 2.58 -1.32; Ga -2.10 -1.68 1.53; O -1.31 -0.50 2.78; O 2.66 1.32 -1.26; O -0.78 -2.90 1.23; Ga -1.62 1.32 -2.51; O 2.16 2.10 1.32; O -2.22 -0.36 -2.43; O -3.26 -0.68 0.46", "its_own_atoms'_wavenumbers_cm⁻¹": [208, 166, 119], "formation_energy_eV": {"r²SCAN": -1.76, "HSE06": -1.59, "DD-PBE0": -2.12, "HISS": -2.05, "HSE06, relaxed": -1.61}, "of_which_the_images'_correction_in_r²SCAN_eV": 0.1, "to_add_for_a_free_energy_eV": {"against": "1 bar of Cl₂"}}], "notes": ["At charge −1, this is the form into which it settled while its hops were searched, 0.16 eV under the first search's lowest in r²SCAN."], "note_on_the_runs": "A run of rough relaxations has up to four, with the time of all and the steps of the longest.", "run_times": ["rough r²SCAN relaxations of a search, in our DFT code, 16 runs (180 to 181 atoms): 140 to 1,536 s each on 4 vCPUs (AMD EPYC, AMD EPYC 9755, Intel Xeon).", "relaxations with a learned potential, and not DFT (181 atoms): 5 s on one shared H100.", "r²SCAN relaxation and single point, in our DFT code, 4 runs (180 to 181 atoms): 232 to 386 s each on 8 vCPUs (AMD EPYC, AMD EPYC 9755, Intel Xeon).", "single points in HSE06, DD-PBE0, HISS, with the search for lower states, in our DFT code, 2 runs (181 atoms): 41 to 42 s each on one H100.", "HSE06 relaxation and single point, in our DFT code, 2 runs (181 atoms): 23 to 42 s each on one H100.", "r²SCAN force constants by finite differences, in our DFT code, 3 runs (180 to 181 atoms): 282 to 470 s each on 8 vCPUs (AMD EPYC 9755, Intel Xeon).", "the molecule Cl₂ in each method, with its modes, in our DFT code (2 atoms): 158 s on 8 vCPUs (AMD EPYC).", "rough r²SCAN relaxations of a search, in our DFT code (180 atoms): 13 s on one H200.", "r²SCAN relaxation and single point, in our DFT code (180 atoms): 11 s on one H200.", "single points in HSE06, DD-PBE0, HISS, with the search for lower states, in our DFT code (180 atoms): 37 s on one H200.", "HSE06 relaxation and single point, in our DFT code (180 atoms): 20 s on one H200.", "single points in r²SCAN, HSE06, DD-PBE0, HISS, with the search for lower states, in our DFT code (180 atoms): 137 s on one H200.", "single points in HSE06, with the search for lower states, in our DFT code (180 atoms): 36 s on one H200."]}